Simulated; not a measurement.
{"formula": "MnPd4Ag", "space_group": "C2/m", "property": "relaxed structure and formation energy", "method": {"name": "r²SCAN", "program": "dft", "known_error": "On magnetic metals in our tests, it missed measured formation enthalpies by 0.08 eV per atom and volumes by 2% on average. Its competing phases and elements may have used any of our builds. Put on one zero, their energies agreed within 0.13 meV per atom in nine of ten, but about one magnetic run in fifty ended in another state."}, "notes": ["A learned potential took the relaxation's first steps, and DFT finished it. No distortion of lower symmetry was looked for, except any that an order of spins or orbitals brings, so the crystal may be unstable against one.", "The hull is built from a list of measured and predicted phases of these elements, in the same method. Most of those were relaxed by a learned potential and then loosely by DFT, which in a few left the potential's cell as it was.", "In our tests the cohesive energies of 22 transition metals missed by 0.4 eV per atom on average, and a compound carries its elements' errors in proportion.", "The states at the Fermi level are averaged over about 0.1 eV.", "A label such as Pd1 counts that element's sites, in the structure's order.", "The formation energy is relative to antiferromagnetic δ-Mn (lower in r²SCAN than its usual form), fcc Pd (ferromagnetic in r²SCAN, unlike the real metal; the moments lower that metal by about 10 meV per Pd atom) and fcc Ag.", "Our list of phases has no other structure of this formula, so none was compared.", "r²SCAN can give a metal moments that are too large, or that the real one lacks, and can choose the wrong order."], "caution": "Some of these results are doubtful; see the notes after them.", "values": {"formation_energy_eV_per_atom": -0.229, "energy_above_hull_meV_per_atom": 40, "cohesive_energy_eV_per_atom": 3.98, "band_gap_eV": 0.0, "states_at_fermi_level_per_eV_per_atom": 0.5, "unenhanced_sommerfeld_coefficient_mJ_per_K2_per_mol_of_atoms": 1.17, "density_g_per_cm3": 10.65, "volume_Å3_per_atom": 15.29, "magnetic_order": "antiferromagnetic", "kind_of_order_is_decided_in_this_method": false, "net_moment_μB_per_formula_unit": 0.0, "dimensions_of_bonding": 3, "is_polar": false, "nearest_neighbours_Å": {"Mn–Pd": 2.73, "Pd–Ag": 2.75}, "neighbours": {"Mn": "9 Pd (2 at 2.73, 5 at 2.75 and 2 at 2.78 Å) and 3 Ag (2 at 2.84 and 1 at 2.90 Å) [anticuboctahedron]", "Pd1": "2 Mn at 2.73 Å, 8 Pd at 2.75 to 2.88 Å and 2 Ag at 2.78 Å [cuboctahedron]", "Pd2": "1 Mn at 2.75 Å, 10 Pd at 2.75 to 2.84 Å and 1 Ag at 2.83 Å [cuboctahedron]", "Pd3": "3 Mn (2 at 2.75 and 1 at 2.78 Å), 3 Ag (1 at 2.75, 1 at 2.76 and 1 at 2.78 Å) and 6 Pd at 2.77 to 2.88 Å [anticuboctahedron]", "Ag": "9 Pd at 2.75 to 2.83 Å and 3 Mn (2 at 2.84 and 1 at 2.90 Å) [anticuboctahedron]"}, "shortest_distances_of_other_pairs_Å": {"Ag–Ag": 3.76, "Mn–Mn": 3.79}, "lowest_mixture_of_other_formulas": [{"formula": "MnPd3", "space_group": "I4/mmm", "share_of_atoms": 0.667, "formation_energy_eV_per_atom": -0.364, "structure_is_from": "the Materials Project"}, {"formula": "PdAg", "space_group": "R-3m", "share_of_atoms": 0.333, "formation_energy_eV_per_atom": -0.076, "structure_is_from": "the Materials Project"}], "energy_above_that_mixture_meV_per_atom": 40}, "structure": {"cell": {"a": 9.502, "b": 5.671, "c": 6.979, "beta": 102.7}, "sites": [["Mn", "4i", 0.1293, 0, 0.3281], ["Pd", "4g", 0, 0.2459, 0], ["Pd", "4i", 0.2501, 0, 0.0045], ["Pd", "8j", 0.1189, 0.2458, 0.6649], ["Ag", "4i", 0.3695, 0, 0.6673]], "relaxed_in": "r²SCAN", "before_relaxation": {"source": "a calculated one from the Alexandria database", "space_group": "C2/m", "cell": {"a": 9.59, "b": 5.711, "c": 7.031, "beta": 102.84}, "sites": [["Mn", "4i", 0.1314, 0, 0.3284], ["Pd", "4g", 0, 0.2464, 0], ["Pd", "4i", 0.2494, 0, 0.0057], ["Pd", "8j", 0.1156, 0.246, 0.665], ["Ag", "4i", 0.3655, 0, 0.6661]]}}, "notes_on_the_results": {"notes": ["The magnetic order is undecided, since the lowest states are too close to rank with confidence."]}, "run_times": {"relaxation_and_ground_state": ["The learned potential PET-OMat, first guess at the structure, which DFT may not use (12 atoms): 9 s on 4 vCPUs (AMD EPYC).", "r²SCAN single point (12 atoms, 48 k-points, spin-polarised): 26 s on 4 vCPUs (Intel Xeon).", "r²SCAN single point, 20 runs (spin-polarised): from 20 s (12 atoms, 245 k-points, light settings) to 3.0 min (24 atoms, 288 k-points) on 16 vCPUs, summing to 18 min.", "r²SCAN relaxation, 5 runs (spin-polarised): from 47 s (12 atoms, 192 k-points, 5 steps) to 3.0 min (24 atoms, 288 k-points, 4 steps) on 16 vCPUs (Intel Xeon), summing to 8.5 min.", "r²SCAN single point with band energies, 2 runs (24 atoms, 288 k-points, bands at 161 k-points, spin-polarised): 4.4 to 4.8 min each on 16 vCPUs (Intel Xeon).", "Together these used 9.5 vCPU-hours."]}}